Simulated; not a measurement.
{"formula": "La2MgNi2Al3", "space_group": "Cm", "property": "electric field gradients and quadrupole couplings", "method": {"name": "r²SCAN", "program": "our DFT code", "known_error": "In our tests on 74 crystals, 83 quadrupole couplings of various elements lay typically 10% from the measured ones, and within 25% four times in five, though small ones can be far off."}, "notes": ["The gradients are for atoms at rest. Vzz is the tensor's principal value of largest size. A coupling is the size of eQVzz/h, for the isotope's tabulated quadrupole moment Q (Stone, IAEA, INDC(NDS)-0833, 2021). A site's number counts its element's sites in the structure's order."], "caution": "Some of these results are doubtful; see the notes after them.", "structure": {"cell": {"a": 10.763, "b": 4.18, "c": 7.218, "beta": 90.93}, "sites": [["La", "2a", 0, 0, 0], ["La", "2a", 0.1003, 0, 0.4831], ["Mg", "2a", 0.3808, 0, 0.6835], ["Ni", "2a", 0.2601, 0, -0.0064], ["Ni", "2a", 0.8227, 0, 0.4771], ["Al", "2a", 0.3704, 0, 0.2908], ["Al", "2a", 0.7157, 0, 0.7973], ["Al", "2a", 0.7224, 0, 0.1741]], "relaxed_in": "r²SCAN", "starting_structure": "a calculated one from the Open Quantum Materials Database"}, "values": {"sites": {"La1": {"Vzz_1e21_V_per_m2": 15.7, "asymmetry": 0.48, "isotope": "139La", "quadrupole_coupling_size_MHz": 78.0, "highest_NQR_line_MHz": 16.3}, "La2": {"Vzz_1e21_V_per_m2": 11.6, "asymmetry": 0.13, "isotope": "139La", "quadrupole_coupling_size_MHz": 57.6, "highest_NQR_line_MHz": 12.3}, "Mg": {"Vzz_1e21_V_per_m2": 1.25, "asymmetry": 0.32, "isotope": "25Mg", "quadrupole_coupling_size_MHz": 6.0, "highest_NQR_line_MHz": 1.77}, "Ni1": {"Vzz_1e21_V_per_m2": 3.16, "asymmetry": 0.9, "isotope": "61Ni", "quadrupole_coupling_size_MHz": 12.4, "highest_NQR_line_MHz": 6.97}, "Ni2": {"Vzz_1e21_V_per_m2": 2.73, "asymmetry": 0.71, "isotope": "61Ni", "quadrupole_coupling_size_MHz": 10.7, "highest_NQR_line_MHz": 5.79}, "Al1": {"Vzz_1e21_V_per_m2": 1.9, "asymmetry": 0.54, "Vzz_axis": "along a", "isotope": "27Al", "quadrupole_coupling_size_MHz": 6.73, "highest_NQR_line_MHz": 1.92}, "Al2": {"Vzz_1e21_V_per_m2": 1.54, "asymmetry": 0.3, "Vzz_axis": "at 77° to its shortest bond (to Ni)", "isotope": "27Al", "quadrupole_coupling_size_MHz": 5.45, "highest_NQR_line_MHz": 1.61}, "Al3": {"Vzz_1e21_V_per_m2": 2.1, "asymmetry": 0.1, "Vzz_axis": "at 69° to its shortest bond (to Ni)", "isotope": "27Al", "quadrupole_coupling_size_MHz": 7.45, "highest_NQR_line_MHz": 2.23}}}, "ground_state": {"method": "r²SCAN", "program": "our DFT code", "energy_above_hull_meV_per_atom": 46, "magnetic_order": "none"}, "notes_on_the_results": {"notes": ["By Löwdin's projections, Al1's p orbital along the axis of Vzz holds 0.76 electrons, and the two across it 0.85 each on average; Al2's p orbital along the axis of Vzz holds 0.91 electrons, and the two across it 0.88 each on average; Al3's p orbital along the axis of Vzz holds 0.75 electrons, and the two across it 0.81 each on average. These counts move charge from anions to cations, so they compare only between sites with like neighbours, and to about 0.03 electron. In our tests an imbalance of under 0.2 electron followed the gradient poorly.", "The gradient at Ni1 and Ni2 is less sure than the known error says. In our repeats of gradients over 0.3 × 10²¹ V/m² that passed our other checks, our DFT code's and VASP's sizes differed by over a quarter at 17 of 48 sites of Ni and 12 of 44 of Ir, against 4% of all others.", "At La1, La2, Mg, Ni1 and Ni2, a coarser mesh of k-points may change the gradient by up to a quarter, or by 0.04 × 10²¹ V/m² where it is small.", "Where the asymmetry is near 1, Vzz's sign and axis say little."]}, "run_times": {"this_property": ["Our DFT code, r²SCAN single point with electric field gradients, 2 runs (8 atoms): 37 s (1,296 k-points) and 53 s (2,520 k-points) on 16 vCPUs (AMD EPYC).", "Our DFT code, r²SCAN single point (8 atoms, 540 k-points): 20 s on 16 vCPUs (AMD EPYC).", "Together these used 29 vCPU-minutes."]}}